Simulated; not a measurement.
{"formula": "NiPt8Al2", "space_group": "C2/m", "property": "relaxed structure and formation energy", "method": {"name": "r²SCAN", "program": "our DFT code", "known_error": "On magnetic metals in our tests, it missed measured formation enthalpies by 0.08 eV per atom and volumes by 2% on average. Its competing phases and elements may have used any of our builds. Put on one zero, their energies agreed within 0.13 meV per atom in nine of ten, but about one magnetic run in fifty ended in another state."}, "notes": ["A learned potential took the relaxation's first steps, and DFT finished it. No distortion of lower symmetry was looked for, except any that an order of spins or orbitals brings, so the crystal may be unstable against one.", "The values with spin–orbit coupling rest on a further run, with no atom moved and the spins started along c. All the others leave it out. In our tests on six compounds, our DFT code and VASP differed by 0.01 eV per atom on average in the coupling's effect on the formation energy.", "The hull is built from a list of measured and predicted phases of these elements, in the same method. Most of those were relaxed by a learned potential and then loosely by DFT, which in a few left the potential's cell as it was.", "In our tests the cohesive energies of 22 transition metals missed by 0.4 eV per atom on average, and a compound carries its elements' errors in proportion.", "The states at the Fermi level are averaged over about 0.1 eV.", "A label such as Pt1 counts that element's sites, in the structure's order.", "The formation energy is relative to ferromagnetic fcc Ni, fcc Pt and fcc Al.", "Our list of phases has no other structure of this formula, so none was compared.", "r²SCAN can give a metal moments that are too large, or that the real one lacks, and can choose the wrong order."], "values": {"formation_energy_eV_per_atom": -0.489, "energy_above_hull_meV_per_atom": 81, "cohesive_energy_eV_per_atom": 5.7, "band_gap_eV": 0.0, "states_at_fermi_level_per_eV_per_atom": 0.72, "unenhanced_sommerfeld_coefficient_mJ_per_K2_per_mol_of_atoms": 1.7, "density_g_per_cm3": 17.28, "volume_Å3_per_atom": 14.62, "magnetic_order": "ferromagnetic", "kind_of_order_is_decided_in_this_method": true, "net_moment_μB_per_formula_unit": 1.16, "formation_energy_with_spin_orbit_eV_per_atom": -0.466, "band_gap_with_spin_orbit_eV": 0.0, "states_at_fermi_level_with_spin_orbit_per_eV_per_atom": 0.73, "dimensions_of_bonding": 3, "is_polar": false, "nearest_neighbours_Å": {"Pt–Al": 2.55, "Ni–Pt": 2.59}, "neighbours": {"Ni": "12 Pt at 2.59 to 2.88 Å [cuboctahedron]", "Pt1": "3 Al (2 at 2.64 and 1 at 2.76 Å), 8 Pt at 2.71 to 2.92 Å and 1 Ni at 2.78 Å [cuboctahedron]", "Pt2": "3 Al (1 at 2.55 and 2 at 2.80 Å), 1 Ni at 2.59 Å and 8 Pt at 2.71 to 2.81 Å [cuboctahedron]", "Pt3": "3 Al (1 at 2.60 and 2 at 2.62 Å), 7 Pt at 2.71 to 2.90 Å and 2 Ni at 2.88 Å [cuboctahedron]", "Pt4": "1 Al at 2.63 Å, 9 Pt at 2.71 to 2.90 Å and 2 Ni at 2.76 Å [cuboctahedron]", "Al": "10 Pt at 2.55 to 2.80 Å and 2 Al at 3.00 Å [cuboctahedron]"}, "shortest_distances_of_other_pairs_Å": {"Ni–Al": 3.8, "Ni–Ni": 3.95}, "lowest_mixture_of_other_formulas": [{"formula": "Pt3Al", "space_group": "P4/mbm", "share_of_atoms": 0.727, "formation_energy_eV_per_atom": -0.736, "structure_is_from": "the Materials Project"}, {"formula": "NiPt2", "space_group": "I4/mmm", "share_of_atoms": 0.273, "formation_energy_eV_per_atom": -0.125, "structure_is_from": "Alexandria"}], "energy_above_that_mixture_meV_per_atom": 81}, "structure": {"cell": {"a": 13.792, "b": 3.952, "c": 6.177, "beta": 107.17}, "sites": [["Ni", "2a", 0, 0, 0], ["Pt", "4i", 0.0994, 0, 0.4617], ["Pt", "4i", 0.1758, 0, 0.9293], ["Pt", "4i", 0.3508, 0, 0.786], ["Pt", "4i", 0.4553, 0, 0.2681], ["Al", "4i", 0.2782, 0, 0.3466]], "relaxed_in": "r²SCAN", "before_relaxation": {"source": "a calculated one from the Alexandria database", "space_group": "C2/m", "cell": {"a": 13.905, "b": 3.986, "c": 6.225, "beta": 107.14}, "sites": [["Ni", "2a", 0, 0, 0], ["Pt", "4i", 0.0992, 0, 0.4612], ["Pt", "4i", 0.1766, 0, 0.9276], ["Pt", "4i", 0.3514, 0, 0.7871], ["Pt", "4i", 0.4551, 0, 0.267], ["Al", "4i", 0.2783, 0, 0.3465]]}}, "run_times": {"relaxation_and_ground_state": ["The learned potential PET-OMat, first guess at the structure, which DFT may not use (11 atoms): 8 s on 4 vCPUs (AMD EPYC).", "Our DFT code, r²SCAN single point, 2 runs (11 atoms): 9 s (225 k-points, light settings) and 12 s (72 k-points, spin-polarised) on 4 vCPUs (AMD EPYC).", "Our DFT code, r²SCAN single point, 15 runs (spin-polarised): from 7 s (11 atoms, 288 k-points, light settings) to 4.4 min (44 atoms, 160 k-points) on 16 vCPUs, summing to 11 min.", "Our DFT code, r²SCAN relaxation, 4 runs (spin-polarised): from 33 s (11 atoms, 640 k-points, 4 steps) to 3.3 min (44 atoms, 160 k-points, 4 steps) on 16 vCPUs, summing to 7.2 min.", "Our DFT code, r²SCAN single point with band energies (11 atoms, 640 k-points, bands at 404 k-points, spin-polarised): 72 s on 16 vCPUs (Intel Xeon).", "Our DFT code, r²SCAN single point with density of states (11 atoms, 135 k-points, 1,080-point k-mesh for the density of states, spin-polarised): 25 s on 16 vCPUs (Intel Xeon).", "Our DFT code, r²SCAN+SOC single point with density of states (11 atoms, 135 k-points, 1,080-point k-mesh for the density of states): 1.9 min on 16 vCPUs (Intel Xeon).", "Together these used 5.8 vCPU-hours."]}}